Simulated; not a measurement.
{"subject": "InAs with C on 6.25% of the As sites (1.1×10²¹ cm⁻³)", "series": ["Dopants on 6.25% of the As sites of InAs (1.1×10²¹ cm⁻³)", "C on As in InAs"], "host": {"name": "InAs", "space_group": "F-43m", "conventional_vectors_ang": {"a": [6.082, 0.0, 0.0], "b": [0.0, 6.082, 0.0], "c": [0.0, 0.0, 6.082]}, "about": "Its lattice was relaxed beforehand in our DFT code, with r²SCAN+rVV10.", "conduction_edge_at": "Γ", "valence_edge_at": "Γ"}, "cell": {"about": "One neutral dopant in a periodic cell with the undoped lattice, so the dopants form an ordered array, all of them substitutional, with no pairs, clusters or compensating defects. It doesn't show whether so much can be dissolved, or how much of it would be active in a real sample. In particular, one neutral dopant can't form a negative DX centre by taking another's electron.", "formula": "In16As15C", "nearest_dopants_apart_ang": 10.5, "vectors_ang": [[-6.082, 6.082, 6.082], [6.082, -6.082, 6.082], [6.082, 6.082, -6.082]]}, "structure": {"method": "r²SCAN in VASP 6.6.1 (our patched build), on a k-mesh of 3×3×3, through Γ, with our own optimiser. PBEsol first relaxed 6 starts with no symmetry in a cell of 64 atoms: the dopant on its site, with its neighbours moved out or in, with a bond broken in either of two ways, and shaken. r²SCAN then relaxed the lowest few there, each with the symmetry that it nearly had, and the best once more with no symmetry and a bond stretched. The lowest, and up to three others that might be lower at this concentration, were then relaxed in this cell. A form with less symmetry is taken only if it's lower by about 0.03 eV. In r²SCAN, a dopant whose valence differs from the replaced atom's began with a moment, and unless one is given lost it, or was lower without it. A hybrid's own relaxation, which wasn't run, might trap a carrier that this leaves free.", "site": "As site, beside 4 In", "point_group": "-43m", "keeps_the_site's_symmetry": true, "dopant's_move_ang": 0.0, "bonds_ang": ["In 2.238", "In 2.238", "In 2.238", "In 2.238"], "the_replaced_atom's_bonds_ang": ["In 2.634", "In 2.634", "In 2.634", "In 2.634"], "atoms_near_the_dopant_ang": ["C 0.000 0.000 0.000", "In -1.292 1.292 1.292", "In -1.292 -1.292 -1.292", "In 1.292 -1.292 1.292", "In 1.292 1.292 -1.292"]}, "lattice_strain": {"method": "r²SCAN in VASP 6.6.1 (our patched build): the doped cell's stress, less the undoped cell's and corrected for the plane waves' cutoff and the forces left on its atoms, over the host's stiffness. This is the strain that would free the cell, to first order, averaged over the dopant's orientations. It includes the free carriers' own effect. The bands below are at the undoped lattice, and the gap's further change is the undoped host's under this strain, in r²SCAN.", "known_error": "Against measured lattices, for 17 dopants in Si, Ge, diamond, GaAs, GaSb and two oxides, the median error in the strain over the dopants' density was 0.25 Å³, or 9%, with every sign right, which passed our check. In those oxides, Nb's in SrTiO₃ was 1% too large, and Sn's in In₂O₃ 37% too small. It has no layered host.", "mean_linear_strain_percent": -1.072, "linear_strain_over_the_dopants'_density_ang3": -9.65, "gap's_further_change_eV": 0.177}, "bands": {"method": "Each method is a self-consistent run in VASP 6.6.1 (our patched build) on the structure above, with a Gaussian smearing of 0.08 eV and no spin–orbit coupling. Our own script unfolds its orbitals by projecting them on the host's Bloch states. A doped cell's band edge is where most of the weight of the host's edge state has gone, so the dopant's own states may lie in the gap beyond it. Where the dopant splits degenerate states, an edge or valley is the mean of those that fold onto one k-point of the cell. Changes are from the same cell with no dopant, and an edge's own shift is against the mean potential at the cores of the host's atoms beyond the dopant's neighbours. A share on an atom is that of the weight within all the atoms' spheres. Carriers count as free where over half of their orbital (or 35%, if that gives a whole number of them) lies on the host's few states nearest the edge, or nearly all on its nearest dozen, and the edge itself holds some. Two filled orbitals that share one such state evenly count as one. The plane waves reach 430 eV, with the PAW files As_GW, C_GW and In_d_GW. The undoped host's Fermi surface for that many carriers comes from fine k-meshes of its primitive cell, in the same method, at 0 K, and gives the rigid bands' values. The unfolded band's shift and slope at 4 pairs of k-points then give the values with the dopant, and those with the same carriers in a uniform background in its place. Those points lie away from the array's Bragg planes, on HSE06's surface for the nearest of 0.5, 1, 2 or 3 carriers in the cell. An ordered array also slows an orbital just by mixing in the host's states that it folds nearby, as a random alloy wouldn't. So the slope is divided by that which the same mixture of up to 14 of the nearest would have in the rigid bands. The Fermi level and the edges keep the array's repulsion between those states, except among nearly level ones, whose mean is taken. The optical mass is ne²/ε₀ωp², with ωp unscreened, so a measured plasma edge lies lower by about √ε∞. It has no enhancement by phonons. None of these functionals has the carriers' dynamical screening, which narrows a real doped crystal's gap, and only the hybrid has part of their exchange. The absorption edge is the lowest vertical transition that the carriers don't block, whether or not it's allowed, with no excitons or band tails. The band that holds no carriers is taken to shift as its edge does. The array folds host states near the valence edge onto each other, and the dopant's self-consistent potential mixes them. The scattering potential is the root-mean-square matrix element between those that first become nearly level, about 0.26 eV from the edge and 0.73 Å⁻¹ apart, times the cell's volume. Where a second band is nearly level at the same wavevector, the mean includes the element with it too, which may be zero by symmetry. In the Born approximation the rate of scattering between them goes as its square. It isn't a mobility, and says nothing of scattering between other states. It's left out where the dopant mixes them strongly with further levels.", "known_error": "The masses missed our check against measured plasma energies: for 10 pairs of host and dopant, HSE06's median error was 32%, and the meta-GGAs' 19 to 34%. In HSE06, Mo in In₂O₃ got no mass, and counts as a miss. P in Ge was within 1%, Sn in In₂O₃ about 10% too light, C in GaAs 45% too heavy, and Nb in SrTiO₃ 65% too light. Two labs' masses for Al in ZnO themselves differ by a factor of 1.8. The rise of the absorption edge, or of the Fermi level over the valence edge, missed our check: for 10 donors in oxides and GaN, HSE06's was always above the measured one, by a median of 0.24 eV, or 82%, and the meta-GGAs' by 0.23 to 0.29 eV. It had the right order in 39 of the 41 pairs of one lab's samples that differ by over 0.05 eV. The gap's narrowing by carriers missed our check: for Si in β-Ga₂O₃ and Zn in GaAs, HSE06 gave only about 12% of that inferred from measurements, and the meta-GGAs about 5%. In our tests on F in ZnO and Al in Si, a cutoff of 620 eV with finer grids moved the meta-GGAs' change of gap, Fermi level and mass by at most 1%. For Al in 54 atoms of Si, a finer k-mesh moved HSE06's by 3%, 1% and under 1%. The array's shape matters. For 147 dopants in two shapes of cell, scaled to one concentration, r²SCAN's change of gap differed by a median of 0.012 eV (28% of it), and for one in ten by over 0.04 eV, or more than its own size. Between two shapes of cell, for 120 donors and acceptors in r²SCAN, the dopant's effect on the Fermi level differed by a median of 0.006 eV (2% of its depth), and for one in ten by over 0.04 eV (9%). Its effect on the mass differed by under 4% of the mass for nine in ten. ", "HSE06, a screened hybrid": {"k_mesh": "2×2×2, shifted off Γ", "spin": "It was run without spin.", "outcome": "Each dopant gives 1 free hole to the host's valence band, or 1.1×10²¹ cm⁻³.", "undoped_gap_eV": 0.382, "gap_change_eV": -0.182, "conduction_edge": {"shift_eV": -0.1, "weight_kept_percent": 97, "on_the_dopant_percent": 3.9}, "valence_edge": {"shift_eV": 0.082, "weight_kept_percent": 97, "on_the_dopant_percent": 4.0}, "free_holes": {"with_the_dopant": {"fermi_level_below_the_valence_edge_eV": 0.281, "fermi_level_below_the_conduction_edge_eV": 0.481, "absorption_edge's_rise_eV": 0.364, "optical_mass_in_electron_masses": 0.488, "unscreened_plasma_energy_eV": 1.77}, "undoped_in_a_uniform_background": {"gap_change_eV": -0.011, "fermi_level_below_the_valence_edge_eV": 0.299, "absorption_edge's_rise_eV": 0.553, "optical_mass_in_electron_masses": 0.472, "unscreened_plasma_energy_eV": 1.8}, "undoped_with_rigid_bands": {"fermi_level_below_the_valence_edge_eV": 0.295, "absorption_edge's_rise_eV": 0.56, "optical_mass_in_electron_masses": 0.471, "unscreened_plasma_energy_eV": 1.8, "states_at_the_fermi_level_per_eV_cm3": 6e+21}}, "band_at_the_fermi_surface": {"slope_over_the_undoped_band's": 0.96, "at_each_pair_of_k_points": [0.97, 0.97, 0.96, 0.96], "with_only_the_seven_nearest_put_down_to_the_array": 0.96, "with_the_array's_own_slowing": 0.95, "weight_kept_percent": 95, "on_the_dopant_percent": 3.1, "mostly_in_its_shell": "p", "on_the_replaced_atom_when_undoped_percent": 4.6}, "scattering_potential_for_holes_eV_ang3": 29.0}, "r²SCAN, a meta-GGA": {"k_mesh": "6×6×6, shifted off Γ", "spin": "It was run without spin.", "outcome": "Each dopant gives 1 free hole to the host's valence band, or 1.1×10²¹ cm⁻³.", "gap_change_eV": -0.152, "conduction_edge": {"shift_eV": -0.103, "weight_kept_percent": 96, "on_the_dopant_percent": 3.7}, "valence_edge": {"shift_eV": 0.049, "weight_kept_percent": 97, "on_the_dopant_percent": 4.2}, "free_holes": {"with_the_dopant": {"fermi_level_below_the_valence_edge_eV": 0.264, "fermi_level_below_the_conduction_edge_eV": 0.247, "absorption_edge's_rise_eV": 0.374, "optical_mass_in_electron_masses": 0.516, "unscreened_plasma_energy_eV": 1.72}, "undoped_in_a_uniform_background": {"gap_change_eV": 0.021, "fermi_level_below_the_valence_edge_eV": 0.28, "absorption_edge's_rise_eV": 0.563, "optical_mass_in_electron_masses": 0.497, "unscreened_plasma_energy_eV": 1.76}, "undoped_with_rigid_bands": {"fermi_level_below_the_valence_edge_eV": 0.282, "absorption_edge's_rise_eV": 0.545, "optical_mass_in_electron_masses": 0.492, "unscreened_plasma_energy_eV": 1.77, "states_at_the_fermi_level_per_eV_cm3": 6.3e+21}, "rigid_bands'_change_with_spin_orbit_coupling": {"fermi_level's_depth_eV": 0.102, "optical_mass_percent": 21}}, "band_at_the_fermi_surface": {"slope_over_the_undoped_band's": 0.95, "at_each_pair_of_k_points": [0.95, 0.96, 0.95, 0.95], "with_only_the_seven_nearest_put_down_to_the_array": 0.95, "with_the_array's_own_slowing": 0.94, "weight_kept_percent": 96, "on_the_dopant_percent": 3.3, "mostly_in_its_shell": "p", "on_the_replaced_atom_when_undoped_percent": 4.5}, "scattering_potential_for_holes_eV_ang3": 23.0, "notes": ["The conduction edge has fallen below the valence edge, so the gap is inverted."]}, "TASK, a meta-GGA made for band gaps": {"k_mesh": "6×6×6, shifted off Γ", "spin": "It was run without spin.", "outcome": "Each dopant gives 1 free hole to the host's valence band, or 1.1×10²¹ cm⁻³.", "gap_change_eV": -0.192, "conduction_edge": {"shift_eV": -0.134, "weight_kept_percent": 96, "on_the_dopant_percent": 4.7}, "valence_edge": {"shift_eV": 0.058, "weight_kept_percent": 97, "on_the_dopant_percent": 4.2}, "free_holes": {"with_the_dopant": {"fermi_level_below_the_valence_edge_eV": 0.275, "fermi_level_below_the_conduction_edge_eV": 0.756, "absorption_edge's_rise_eV": 0.333, "optical_mass_in_electron_masses": 0.501, "unscreened_plasma_energy_eV": 1.75}, "undoped_in_a_uniform_background": {"gap_change_eV": 0.024, "fermi_level_below_the_valence_edge_eV": 0.29, "absorption_edge's_rise_eV": 0.564, "optical_mass_in_electron_masses": 0.483, "unscreened_plasma_energy_eV": 1.78}, "undoped_with_rigid_bands": {"fermi_level_below_the_valence_edge_eV": 0.292, "absorption_edge's_rise_eV": 0.542, "optical_mass_in_electron_masses": 0.478, "unscreened_plasma_energy_eV": 1.79, "states_at_the_fermi_level_per_eV_cm3": 6.1e+21}}, "band_at_the_fermi_surface": {"slope_over_the_undoped_band's": 0.95, "at_each_pair_of_k_points": [0.96, 0.96, 0.95, 0.95], "with_only_the_seven_nearest_put_down_to_the_array": 0.95, "with_the_array's_own_slowing": 0.95, "weight_kept_percent": 96, "on_the_dopant_percent": 3.5, "mostly_in_its_shell": "p", "on_the_replaced_atom_when_undoped_percent": 4.6}, "scattering_potential_for_holes_eV_ang3": 18.0}, "LAK, a meta-GGA made for gaps and bonding": {"k_mesh": "6×6×6, shifted off Γ", "spin": "It was run without spin.", "outcome": "Each dopant gives 1 free hole to the host's valence band, or 1.1×10²¹ cm⁻³.", "gap_change_eV": -0.189, "conduction_edge": {"shift_eV": -0.123, "weight_kept_percent": 96, "on_the_dopant_percent": 3.9}, "valence_edge": {"shift_eV": 0.066, "weight_kept_percent": 97, "on_the_dopant_percent": 4.4}, "free_holes": {"with_the_dopant": {"fermi_level_below_the_valence_edge_eV": 0.256, "fermi_level_below_the_conduction_edge_eV": 0.661, "absorption_edge's_rise_eV": 0.306, "optical_mass_in_electron_masses": 0.533, "unscreened_plasma_energy_eV": 1.69}, "undoped_in_a_uniform_background": {"gap_change_eV": 0.009, "fermi_level_below_the_valence_edge_eV": 0.271, "absorption_edge's_rise_eV": 0.519, "optical_mass_in_electron_masses": 0.514, "unscreened_plasma_energy_eV": 1.73}, "undoped_with_rigid_bands": {"fermi_level_below_the_valence_edge_eV": 0.273, "absorption_edge's_rise_eV": 0.511, "optical_mass_in_electron_masses": 0.509, "unscreened_plasma_energy_eV": 1.73, "states_at_the_fermi_level_per_eV_cm3": 6.5e+21}}, "band_at_the_fermi_surface": {"slope_over_the_undoped_band's": 0.95, "at_each_pair_of_k_points": [0.96, 0.96, 0.95, 0.95], "with_only_the_seven_nearest_put_down_to_the_array": 0.95, "with_the_array's_own_slowing": 0.95, "weight_kept_percent": 96, "on_the_dopant_percent": 3.6, "mostly_in_its_shell": "p", "on_the_replaced_atom_when_undoped_percent": 4.5}, "scattering_potential_for_holes_eV_ang3": 19.0}}, "run_times": ["PBEsol relaxation of a doped cell in VASP, 6 runs (64 atoms): 142 to 440 s each on 16 vCPUs (AMD EPYC).", "r²SCAN relaxation of a doped cell in VASP, 2 runs (64 atoms): 1,217 to 8,568 s each on 32 vCPUs (AMD EPYC).", "r²SCAN relaxation of a doped cell in VASP (32 atoms): 520 s on 16 vCPUs (AMD EPYC).", "r²SCAN bands of the doped cell in VASP (32 atoms): 400 s on 32 vCPUs (AMD EPYC).", "r²SCAN stress of the doped cell in VASP (32 atoms): 910 s on 16 vCPUs (AMD EPYC).", "r²SCAN stress of the undoped cell in VASP (32 atoms): 1,135 s on 16 vCPUs (AMD EPYC).", "r²SCAN bands of the undoped cell in VASP (32 atoms): 498 s on 32 vCPUs (AMD EPYC).", "r²SCAN bands of the undoped cell with carriers in a uniform background in VASP (32 atoms): 810 s on 32 vCPUs (AMD EPYC).", "TASK bands of the doped cell in VASP (32 atoms): 552 s on 32 vCPUs (Intel Xeon).", "TASK bands of the undoped cell in VASP (32 atoms): 568 s on 32 vCPUs (AMD EPYC).", "TASK bands of the undoped cell with carriers in a uniform background in VASP (32 atoms): 408 s on 32 vCPUs (AMD EPYC).", "LAK bands of the doped cell in VASP (32 atoms): 634 s on 32 vCPUs (AMD EPYC).", "LAK bands of the undoped cell in VASP (32 atoms): 930 s on 32 vCPUs (AMD EPYC).", "LAK bands of the undoped cell with carriers in a uniform background in VASP (32 atoms): 386 s on 32 vCPUs (Intel Xeon).", "HSE06 bands of the doped cell in VASP (32 atoms): 2,330 s on 32 vCPUs (AMD EPYC).", "HSE06 bands of the undoped cell in VASP (32 atoms): 1,713 s on 32 vCPUs (AMD EPYC).", "HSE06 bands of the undoped cell with carriers in a uniform background in VASP (32 atoms): 2,260 s on 32 vCPUs (AMD EPYC)."]}